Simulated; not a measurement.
{"formula": "LiScC", "space_group": "F-43m", "property": "effective masses", "method": {"name": "r²SCAN without spin–orbit coupling or phonons, as the bare bands' conductivity masses, averaged over each edge's carriers at 300 K", "program": "The DFT code and BoltzTraP2 26.3.1", "known_error": "In our tests against HSE06 with spin–orbit coupling, r²SCAN's mean masses were 8% off for the electrons of 12 semiconductors and 13% off for the holes of nine, which were mostly too light."}, "notes": ["The distance to the next band is the least at one k-point, among the states within 0.1 eV of the edge.", "The remaining notes are on the crystal's structure and ground state.", "In an intermetallic compound, boride, carbide or silicide of a transition metal, the gap in r²SCAN can be too wide as well as too narrow."], "values": {"electron_mass_mₑ": 0.87, "electron_density_of_states_mass_mₑ": 1.8, "effective_density_of_conduction_states_at_300_K_per_cm3": 6.1e+19, "conduction_bottom_at": "X", "distance_to_the_next_conduction_band_eV": 3.24, "hole_mass_mₑ": 1.4, "hole_density_of_states_mass_mₑ": 5.4, "effective_density_of_valence_states_at_300_K_per_cm3": 3.2e+20, "valence_top_at": "X", "distance_to_the_next_valence_band_eV": 0.0}, "structure": {"cell": {"a": 5.307}, "sites": [["Li", "4a", 0, 0, 0], ["Sc", "4b", 0.5, 0.5, 0.5], ["C", "4c", 0.25, 0.25, 0.25]], "relaxed_in": "r²SCAN", "starting_structure": "a calculated one from the Alexandria database"}, "ground_state": {"method": "r²SCAN", "program": "dft", "energy_above_hull_meV_per_atom": 27, "magnetic_order": "none"}, "notes_on_the_results": {"notes": ["Two bands meet at the valence top, to within 5 meV."]}, "run_times": {"this_property": ["r²SCAN single point with band energies, 6 runs (3 atoms, 6×6×6 k-mesh): from 4 s (bands at 56 k-points) to 10 s (bands at 320 k-points) on 4 vCPUs (Intel Xeon), summing to 40 s.", "BoltzTraP2, band interpolation and Boltzmann transport (3 atoms, 3 bands, 331 irreducible k-points): 41 s on 4 vCPUs (AMD EPYC).", "Together these used 5.4 vCPU-minutes."]}}